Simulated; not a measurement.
{"formula": "CuGaRhO4", "space_group": "Imma", "property": "magnetic ordering temperature, exchange couplings and magnons", "method": {"name": "r²SCAN+U (U = 3 eV on Cu) fit to collinear orders' energies, with a classical Monte Carlo", "program": "The DFT code and UppASD 6.0.2", "known_error": "Our tests had too few crystals with such spins to give its error."}, "notes": ["The couplings are from the energies of collinear orders, with the relaxed crystal held. 15 runs were made, in cells of up to 28 atoms. The k-meshes have 64 to 125 points.", "The magnons are from linear spin-wave theory without anisotropy.", "Without a U, this fit gave KCuF₃ five times its measured temperature, so with spins on Cu its temperatures may be far too high.", "The Curie–Weiss temperature is much rougher than an ordering temperature, and can have the wrong sign where couplings compete.", "A coupling's neighbours are the number of such pairs that an atom of its first site has, on average.", "With the same couplings, quantum spins S would have mean-field and Curie–Weiss temperatures (S + 1)/S times as large as these classical ones.", "With a U the couplings and magnons may still be too strong. Classical spins order too low, which can hide that in the temperature.", "The remaining notes are on the crystal's structure and ground state.", "In our tests on ten oxides and oxychlorides of divalent Cu, the gap in r²SCAN with a U missed measured ones by 0.4 eV on average, and was from 1.0 too narrow to 0.4 too wide.", "r²SCAN+U can choose the wrong magnetic order, or give one to a crystal that really has none.", "Where Cu is beyond divalent, the gap and the moments can be false: r²SCAN with a U gave both to LaCuO₃, whose films are paramagnetic metals (Wang et al., arXiv:2504.07369, 2025)."], "caution": "Some of these results are doubtful; see the notes after them.", "structure": {"cell": {"a": 5.753, "b": 5.969, "c": 8.684}, "sites": [["Cu", "4e", 0, 0.25, 0.6231], ["Ga", "4c", 0.25, 0.25, 0.25], ["Rh", "4a", 0, 0, 0], ["O", "8h", 0, 0.0244, 0.2353], ["O", "8i", 0.2378, 0.25, 0.0187]], "relaxed_in": "r²SCAN+U (U = 3 eV on Cu)", "starting_structure": "a calculated one from the Alexandria database"}, "values": {"neel_temperature_K": 48, "mean_field_temperature_K": 66, "curie_weiss_temperature_K": -3.5, "model_keeps_the_order": true, "magnon_bandwidth_meV": 47, "fastest_magnon_speed_km_per_s": 15, "slowest_magnon_speed_km_per_s": 7.7, "mean_spins_with_what_they_induce_μB": {"Cu": 1.0}, "chief_couplings": [{"pair": "Cu–Cu", "distance_Å": 3.62, "neighbours": 2, "spins": "opposed", "J_meV": -4.48}, {"pair": "Cu–Cu", "distance_Å": 3.67, "neighbours": 2, "spins": "parallel", "J_meV": 1.09}, {"pair": "Cu–Cu", "distance_Å": 6.82, "neighbours": 4, "spins": "parallel", "J_meV": 1.47}]}, "ground_state": {"method": "r²SCAN+U", "program": "dft", "energy_above_hull_meV_per_atom": 31, "magnetic_order": "antiferromagnetic"}, "notes_on_the_results": {"notes": ["They are fitted to E = −Σ J e·e over pairs of unit vectors, so a positive J favours parallel spins. There are 7 couplings, out to 7.0 Å, which take in those of longer bonds. Of the couplings, 4 are too small to tell from none, and taken as none. The fit misses the energies by 0.93 meV per spin, where those energies span 17 meV per spin. So large a misfit could hide weak couplings that matter, so the results are rough.", "All of one atom's couplings add up to: Cu +17.0 meV. In such a sum each counts as positive where it favours this order. In the model, parallel spins lie 9.0 meV per spin above this order, with the structure held.", "In the model this order is stable against every small turn, so no spiral, canting or other order lies lower."]}, "run_times": {"this_property": ["r²SCAN+U single point, 13 runs (28 atoms, spin-polarised): from 17 s to 40 s (both of those: 72 k-points) on 16 vCPUs, summing to 5.6 min.", "r²SCAN+U single point, 2 runs (14 atoms, 5×5×5 k-mesh, spin-polarised): 20 to 33 s each on 4 vCPUs (Intel Xeon).", "UppASD, classical Heisenberg Monte Carlo temperature scan with the model's ground state and spin waves (4 spins and 16 couplings per cell, supercells of some thousands of spins): 23 s on 16 vCPUs (AMD EPYC).", "Together these used 1.7 vCPU-hours."]}}